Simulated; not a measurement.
{"series": "Loss of NHMe from Zr(NHMe)Z3 as a radical, in the gas", "what_changes": "the ligand Z, which stays", "about": "These values are gathered from the members' own records, and the series may have further members that aren't given here. A pair of members is compared in the methods that have both. The methods disagree on it if two put it in opposite orders, each by more than any stated margin, and it's otherwise too close to tell if one is within that margin. Signs are counted likewise. A percentage is null where the mean size is within the margin. Agreement between methods doesn't show that they're right.", "quantities": [{"quantity": "the reaction's enthalpy at 298 K, in kJ/mol", "methods_and_checks": ["Single points, in Gaussian bases, on PBE0-D3(BJ) structures, with shared vibrational and spin–orbit terms. CCSD(T) is in a triple-zeta basis, with MP2's correction to quadruple zeta. A member may never have been made. The check that follows covers only the members that are marked as within it. On 30 measured transition metals' bond enthalpies (nearly all to F, Cl or methyl, and none of them to Zr or Hf), ωB97M-V is off by a mean of 18 kJ/mol (4.8%), and passes the marks that were set beforehand."], "members": [{"member": "ZrCl3(NHMe) (Z = Cl)", "ωB97M-V": 389.6, "PBE0-D3(BJ)": 383.1, "r²SCAN-D4": 377.5, "ωB97M(2)": 395.9, "CCSD(T)": 395.7}, {"member": "Zr(NHMe)4 (Z = NHMe, methylamido)", "ωB97M-V": 383.3, "PBE0-D3(BJ)": 364.4, "r²SCAN-D4": 355.1, "ωB97M(2)": 384.0, "CCSD(T)": 382.7}, {"member": "Zr(NHMe)(NMe2)3 (Z = NMe2, dimethylamido)", "ωB97M-V": 388.2, "PBE0-D3(BJ)": 370.3, "r²SCAN-D4": 360.0, "ωB97M(2)": 388.6, "CCSD(T)": 386.2}, {"member": "Zr(NHMe)(OMe)3 (Z = OMe, methoxo)", "ωB97M-V": 374.0, "PBE0-D3(BJ)": 360.7, "r²SCAN-D4": 351.2, "ωB97M(2)": 374.5, "CCSD(T)": 375.3}], "agreement": {"margin": 4.0, "all methods": {"on_each_member's_sign": {"agree": 4, "disagree": 0}, "on_each_pair's_order": {"agree": 3, "disagree": 0, "too_close_to_tell": 3}}, "PBE0-D3(BJ) against ωB97M-V": {"on_each_member's_sign": {"agree": 4, "disagree": 0}, "on_each_pair's_order": {"agree": 4, "disagree": 0, "too_close_to_tell": 2}, "mean_difference": -14.2, "mean_absolute_difference_as_percent_of_the_mean_size": 3.7, "mean_absolute_difference_in_changes_between_members_as_percent_of_their_mean_size": 80.9}, "r²SCAN-D4 against ωB97M-V": {"on_each_member's_sign": {"agree": 4, "disagree": 0}, "on_each_pair's_order": {"agree": 4, "disagree": 0, "too_close_to_tell": 2}, "mean_difference": -22.8, "mean_absolute_difference_as_percent_of_the_mean_size": 5.9, "mean_absolute_difference_in_changes_between_members_as_percent_of_their_mean_size": 103.9}, "ωB97M(2) against ωB97M-V": {"on_each_member's_sign": {"agree": 4, "disagree": 0}, "on_each_pair's_order": {"agree": 5, "disagree": 0, "too_close_to_tell": 1}, "mean_difference": 1.97, "mean_absolute_difference_as_percent_of_the_mean_size": 0.5, "mean_absolute_difference_in_changes_between_members_as_percent_of_their_mean_size": 34.6}, "CCSD(T) against ωB97M-V": {"on_each_member's_sign": {"agree": 4, "disagree": 0}, "on_each_pair's_order": {"agree": 4, "disagree": 0, "too_close_to_tell": 2}, "mean_difference": 1.2, "mean_absolute_difference_as_percent_of_the_mean_size": 0.7, "mean_absolute_difference_in_changes_between_members_as_percent_of_their_mean_size": 50.7}}}, {"quantity": "the length of the bond that breaks, in Å", "methods_and_checks": ["Relaxed in PBE0-D3(BJ), in the DFT code. On 33 measured gas-phase bond lengths, PBE0-D3(BJ) is off by a mean of 0.009 Å (0.5%), and passes the marks that were set beforehand."], "members": [{"member": "ZrCl3(NHMe) (Z = Cl)", "PBE0-D3(BJ)": 1.978}, {"member": "Zr(NHMe)4 (Z = NHMe, methylamido)", "PBE0-D3(BJ)": 2.054}, {"member": "Zr(NHMe)(NMe2)3 (Z = NMe2, dimethylamido)", "PBE0-D3(BJ)": 2.052}, {"member": "Zr(NHMe)(OMe)3 (Z = OMe, methoxo)", "PBE0-D3(BJ)": 2.045}]}]}